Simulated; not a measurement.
{"formula": "ScIrCuSi2", "space_group": "I-4m2", "property": "Bader charges", "method": {"name": "r²SCAN, with Bader's analysis of the density", "program": "our DFT code", "known_error": "In our tests on over 100 crystals, our DFT code's and VASP's mean charges of an element differed by 0.01 e in the median, and by about 0.3 e at most, in perchlorates, where our DFT code's match a calculation with all the electrons."}, "notes": ["A Bader charge is not an oxidation state: in a salt it's usually smaller, and in an alloy it also counts how the atoms share the space.", "Our own script averages the atoms' charges, and gives any maximum of the density on a bond between two like atoms of a non-metal or metalloid to those atoms.", "Electrons between the atoms, as in an electride, count as an atom's unless the density has a maximum there.", "The values leave out spin–orbit coupling."], "structure": {"cell": {"a": 3.897, "c": 9.95}, "sites": [["Sc", "2a", 0, 0, 0], ["Ir", "2c", 0, 0.5, 0.25], ["Cu", "2d", 0, 0.5, 0.75], ["Si", "4e", 0, 0, 0.3848]], "relaxed_in": "r²SCAN", "starting_structure": "a calculated one from the Open Quantum Materials Database"}, "values": {"mean_charges_e": {"Sc": 1.63, "Ir": -2.04, "Cu": -0.11, "Si": 0.26}, "mean_basin_volumes_Å3": {"Sc": 11.3, "Ir": 23.3, "Cu": 12.5, "Si": 14.2}}, "ground_state": {"method": "r²SCAN", "program": "our DFT code", "energy_above_hull_meV_per_atom": 64, "magnetic_order": "none"}, "run_times": {"this_property": ["Our DFT code, r²SCAN single point with Bader charges (5 atoms, 1,125 k-points): 23 s on 4 vCPUs (AMD EPYC)."]}}